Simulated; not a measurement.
{"formula": "Ag3PdBr7", "space_group": "Cm", "property": "spin–orbit splittings at the band edges", "method": {"name": "r²SCAN with spin–orbit coupling", "program": "dft", "known_error": "In our tests on 11 semiconductors with no atom heavier than tellurium, r²SCAN's split-off energies were typically 5% under the measured ones (in Carrier and Wei, arXiv:cond-mat/0403409), while its gaps are usually too narrow, and its spin splittings have had only one test against measurement (Sakano et al., arXiv:1205.3005)."}, "notes": ["The bands, and so the gap, were made self-consistent with spin–orbit coupling, with no atom moved.", "Coordinates of k are in the reciprocal axes of the conventional cell.", "The remaining notes are on the crystal's structure and ground state.", "r²SCAN+rVV10 puts Cu's and Ag's filled d levels too high, so such a compound's gap is typically 1 to 2 eV too narrow, and can close."], "caution": "Some of these results are doubtful; see the notes after them.", "structure": {"cell": {"a": 12.425, "b": 7.572, "c": 7.539, "beta": 120.8}, "sites": [["Ag", "2a", 0, 0, 0], ["Ag", "4b", 0.1787, 0.2634, 0.5037], ["Pd", "2a", 0.5817, 0, -0.0452], ["Br", "2a", 0.468, 0, 0.1442], ["Br", "2a", 0.7148, 0, 0.7873], ["Br", "2a", 1.0202, 0, 0.3706], ["Br", "4b", 0.2219, 0.2604, 0.1825], ["Br", "4b", 0.4407, 0.2324, 0.7122]], "relaxed_in": "r²SCAN+rVV10", "starting_structure": "a calculated one from the Alexandria database"}, "values": {"r²SCAN_gap_without_the_coupling_eV": 0.24, "r²SCAN_gap_with_the_coupling_eV": 0.22, "valence_top_at": "near k = (0.01, 0.07, 0)", "conduction_bottom_at": "zone-boundary point k = (1, 0, −0.5)", "valence_spin_splitting_meV": 28, "valence_spin_splitting_coefficient_α_eV_Å": 0.29, "conduction_spin_splitting_meV": 0, "conduction_spin_splitting_coefficient_α_eV_Å": 0.11}, "ground_state": {"method": "r²SCAN+rVV10", "program": "dft", "energy_above_hull_meV_per_atom": 56, "magnetic_order": "none"}, "notes_on_the_results": {"notes": ["r²SCAN's gap with the coupling, 0.22 eV, is well under HSE06's with spin–orbit coupling, 0.80, which can make the spin splittings many times too large.", "Without the coupling, neither edge is a threefold level that lies clear of the other bands, so no split-off energy is given.", "Spins at the valence edge: the band's two branches lie 28 meV apart. The edge lies 0.056 Å⁻¹ from Γ, where time reversal makes them meet, and 8.1 meV higher than the band there. Near Γ they part by 2αk, with a linear coefficient α of 0.29 eV Å along [0 1 0], 0.14 roughly along [1 0 −2], and next to nothing at right angles to both. The spins mix Rashba's pattern with Dresselhaus's. Their component along any one axis makes up at most 86% of their squared length, with each direction of k weighted by its splitting squared. But the spin–orbit field that splits the branches keeps less to one axis than the spins do, since they follow it more fully along some axes than along others. The field's share, which is the largest α² over the sum of α² along α's three principal axes, is 81%, and counts as the overall share. Rashba's pattern makes up 63% of the spins' squared length, with the same weights.", "Spins at the conduction edge: the band's two branches lie within 1 meV of each other. Near the zone-boundary point k = (1, 0, −0.5) they part by 2αk, with a linear coefficient α of 0.11 eV Å roughly along [1 0 3], under 0.05 along [0 1 0], and next to nothing at right angles to both. The spins mix Rashba's pattern with Dresselhaus's. Their component along any one axis makes up at most 87% of their squared length, with each direction of k weighted by its splitting squared. Rashba's pattern makes up 73% of the spins' squared length, with the same weights.", "The remaining notes are on the crystal's structure and ground state.", "The crystal's relaxation moved far from the starting structure.", "The crystal's strongest bonds, judged by their lengths, formed layers before its relaxation, and now form a three-dimensional network."]}, "run_times": {"this_property": ["r²SCAN single point, 2 runs (11 atoms): 15 s (36 k-points) and 17 s (5×5×5 k-mesh) on 4 vCPUs.", "r²SCAN single point with band energies (11 atoms, 75 k-points, bands at 145 k-points): 29 s on 16 vCPUs (Intel Xeon).", "r²SCAN single point with band energies (11 atoms, 75 k-points, bands at 25 k-points): 29 s on 4 vCPUs (Intel Xeon).", "r²SCAN+SOC single point with band energies (11 atoms, 48 k-points, with a search for the band edges over many further k-points): 91 s on 16 vCPUs (Intel Xeon).", "Together these used 36 vCPU-minutes."]}}